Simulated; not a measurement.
{"formula": "InAlSb2", "space_group": "P-4m2", "property": "relaxed structure and formation energy", "method": {"name": "r²SCAN+rVV10", "program": "dft", "known_error": "On compounds with a large volume per atom in our tests, it missed measured formation enthalpies by 0.06 eV per atom and volumes by 1.7% on average. Its competing phases and elements may have used one too. Put on one zero, their energies agreed within 0.13 meV per atom in nine of ten, but about one magnetic run in fifty ended in another state."}, "notes": ["A learned potential took the relaxation's first steps, and DFT finished it. No distortion of lower symmetry was looked for, except any that an order of spins or orbitals brings, so the crystal may be unstable against one.", "The values with spin–orbit coupling rest on a further run, with no atom moved. All the others leave it out.", "The hull is built from a list of measured and predicted phases of these elements, in the same method. Most of those were relaxed by a learned potential and then loosely by DFT, which in a few left the potential's cell as it was.", "The formation energy is relative to fcc In, fcc Al and rhombohedral Sb.", "The relaxed crystal is itself among the listed phases, one from the Materials Project.", "Without spin–orbit coupling, a narrow gap in r²SCAN+rVV10 of a compound of Sb, Te, Hg or Tl can be too wide as well as too narrow.", "With spin–orbit coupling a gap in r²SCAN+rVV10 is usually too narrow, so it needn't be nearer the real one than the gap without."], "structure": {"cell": {"a": 4.476, "c": 6.34}, "sites": [["In", "1a", 0, 0, 0], ["Al", "1c", 0.5, 0.5, 0.5], ["Sb", "2g", 0, 0.5, 0.2669]], "relaxed_in": "r²SCAN+rVV10", "before_relaxation": {"source": "a calculated one from the Materials Project", "space_group": "P-4m2", "cell": {"a": 4.506, "c": 6.349}, "sites": [["In", "1a", 0, 0, 0], ["Al", "1c", 0.5, 0.5, 0.5], ["Sb", "2g", 0, 0.5, 0.2666]]}}, "values": {"formation_energy_eV_per_atom": -0.213, "energy_above_hull_meV_per_atom": 8, "cohesive_energy_eV_per_atom": 3.21, "band_gap_eV": 1.0, "gap_is_direct": false, "least_direct_gap_eV": 1.02, "density_g_per_cm3": 5.04, "volume_Å3_per_atom": 31.76, "magnetic_order": "none", "formation_energy_with_spin_orbit_eV_per_atom": -0.213, "band_gap_with_spin_orbit_eV": 0.78, "least_direct_gap_with_spin_orbit_eV": 0.81, "dimensions_of_bonding": 3, "is_polar": false, "nearest_neighbours_Å": {"Al–Sb": 2.68, "In–Sb": 2.81}, "neighbours": {"In": "4 Sb at 2.81 Å [tetrahedron]", "Al": "4 Sb at 2.68 Å [tetrahedron]", "Sb": "2 Al at 2.68 Å and 2 In at 2.81 Å"}, "lowest_mixture_of_other_formulas": [{"formula": "AlSb", "space_group": "F-43m", "share_of_atoms": 0.5, "formation_energy_eV_per_atom": -0.238, "structure_is_from": "the Materials Project"}, {"formula": "InSb", "space_group": "F-43m", "share_of_atoms": 0.5, "formation_energy_eV_per_atom": -0.201, "structure_is_from": "the Materials Project"}], "energy_above_that_mixture_meV_per_atom": 6}, "notes_on_the_results": {"notes": ["The crystal lies 8 meV per atom above another structure of this formula, one from Alexandria in space group I-42d. That structure has a formation energy of −0.221 eV per atom and 31.7 Å³ per atom, and is listed with 8 atoms in its primitive cell. On its own mesh of k-points, that structure's gap is 1.1 eV in r²SCAN+rVV10.", "No moments survive from a start with parallel spins.", "The band gap is indirect, from Γ to R. The least direct gap lies at Γ."]}, "run_times": {"relaxation_and_ground_state": ["r²SCAN+rVV10 single point, 3 runs (4 atoms): from 4 s (75 k-points) to 13 s (294 k-points) on 4 vCPUs (Intel Xeon), summing to 29 s.", "r²SCAN+rVV10 relaxation (4 atoms, 150 k-points, 5 steps): 6 s on 4 vCPUs (AMD EPYC 9R45).", "r²SCAN+rVV10 single point with band energies, 2 runs (4 atoms, 72 k-points): 4 s (bands at 27 k-points) and 14 s (bands at 66 k-points) on 4 vCPUs.", "r²SCAN+rVV10+SOC single point with band energies, 2 runs (4 atoms, 75 k-points): 6 s (bands at 10 k-points) and 12 s (with a search for the band edges over many further k-points) on 4 vCPUs.", "Together these used 4.7 vCPU-minutes."]}}